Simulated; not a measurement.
{"formula": "ScZn2Al", "space_group": "P4/mmm", "property": "optical response and colour of a metal", "method": {"name": "r²SCAN", "program": "dft", "known_error": "In our tests on 21 metals, its reflectance near 633 nm missed the measured one by 4 percentage points in the median, but by 19 to 28 in copper, TiN and AuAl₂, and in an earlier test by 38 in VN."}, "notes": ["The spectrum is that of independent particles, without local fields or spin–orbit coupling. The free electrons' damping isn't calculated, but taken as 0.1 eV. The transitions between bands are smeared by 0.1 eV, and their lifetimes, which would smooth peaks and dips, are left out.", "A reflectance is a flat surface's at normal incidence, and the colour is that of its mirror reflection in daylight. They and ε are means over polarisations. The film is free-standing and has that mean ε, and the sunlight is AM1.5G. The sphere is far smaller than the wavelength, and a value for a range is a mean over photon energy.", "The lowest plasmon is taken as the first energy at which ε₁ rises through zero with an ε₂ under 2, or under 5 if that zero is sharp. The strongest peak of energy loss can lie far higher. Over 8 eV ε₁ often grazes zero, so the plasmon can be many eV wide, and another zero could have counted. Its energy hasn't been tested against measurement."], "values": {"unscreened_plasma_energy_of_free_electrons_eV": 6.26, "least_unscreened_plasma_energy_over_polarisations_eV": 6.01, "polarisation_of_plasmon_and_onset": "along c", "lowest_plasmon_eV": 14.17, "interband_onset_eV": null, "reflectance_percent": {"450 nm": 49, "550 nm": 54, "633 nm": 53, "650 nm": 53}, "permittivity_at_633_nm": {"ε1": -2.4, "ε2": 15}, "interband_ε2": {"0.5 eV": 30, "0.75 eV": 25, "1 eV": 25, "1.25 eV": 24, "1.5 eV": 17, "2 eV": 15, "3 eV": 13, "5 eV": 11}, "plasmonic_quality_−ε1/ε2_at_633_nm": 0.16, "colour_CIELAB": {"L*": 78, "a*": -1, "b*": 4, "C*": 4}, "sunlight_absorbed_by_an_opaque_piece_percent": 37, "daylight_through_a_10_nm_film_percent": 28, "width_of_hyperbolic_range_eV": 0.0, "absorption_of_a_small_sphere_in_water_um2_per_um3": {"400 to 700 nm": 18, "700 to 1350 nm": 6.0}, "mean_interband_ε2_from_800_to_2500_nm": 24}, "structure": {"cell": {"a": 4.07, "c": 3.997}, "sites": [["Sc", "1a", 0, 0, 0], ["Zn", "2e", 0, 0.5, 0.5], ["Al", "1c", 0.5, 0.5, 0]], "relaxed_in": "r²SCAN", "starting_structure": "a calculated one from the Alexandria database"}, "ground_state": {"method": "r²SCAN", "program": "dft", "energy_above_hull_meV_per_atom": 52, "magnetic_order": "none"}, "notes_on_the_results": {"notes": ["The free electrons' plasma energy is 6.26 eV (6.0 across c and 6.7 along c). The plasmon is given for light polarised along c, where the crystal conducts best. That polarisation's ε₁ first rises through zero at 3.70 eV, but with an ε₂ of 9.7 that is too damped to count as a plasmon. The lowest zero that is sharp, or has little loss, is the plasmon at 14.17 eV.", "For light polarised along c, the ε₂ of the transitions between bands is already over 1 at 0.3 eV, the lowest energy that is looked at, so no onset is given. A clear window, in which it stays under 1 just above the plasmon, is looked for only where the plasmon lies under 5 eV.", "At 633 nm, by axis, ε is 0.26 + 15i across c and −7.8 + 16i along c. Depending on the polarisation, it reflects 48% across c and 62% along c, a contrast of 13 points by the unrounded values.", "The absorption of a small sphere of it in water has no strong, clear peak between 0.5 and 5 eV, but rises to 48 μm² per μm³ by 5 eV. The sphere's plasmon needs ε₁ near −3.5 and a small ε₂.", "From 3.71 eV to 4.36 eV, ε₁ is negative for one polarisation and positive for another, and that is the widest of several such stretches. But to count as hyperbolic it has to be larger in size than ε₂ in both, and no such range is 0.05 eV wide. Within that stretch it comes nearest at 3.91 eV, where ε is −0.70 + 12i across c and 0.62 + 10i along c."]}, "run_times": {"this_property": ["r²SCAN single point with independent-particle optics (4 atoms, 864 k-points, 47 bands, k·p interpolation between the k-points): 47 s on 4 vCPUs (Intel Xeon)."]}}